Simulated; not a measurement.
{"formula": "BaSr6Mg6", "space_group": "Immm", "property": "plasma frequency and Fermi velocity", "method": {"name": "r²SCAN", "program": "The DFT code and BoltzTraP2 26.3.1", "known_error": "In our tests on 28 metals, its plasma frequencies missed the measured ones by 13% in the median and were mostly too high, most of all in the magnets Fe and FeSn, at 1.7 and 2.6 times the measured."}, "notes": ["BoltzTraP2 interpolated the bands from 4508 irreducible k-points. The sums over the Fermi surface are at 300 K, without spin–orbit coupling. The plasma frequency is Drude's, unscreened. All electrons are taken to have one mean free path λ, which isn't calculated. Correlations that make electrons heavier are left out."], "values": {"plasma_frequency_eV": 2.84, "rms_fermi_velocity_1e5_m_per_s": 3.47, "resistivity_times_mean_free_path_1e-16_ohm_m2": 23.2, "lowest_plasma_frequency_eV": 2.69, "highest_plasma_frequency_eV": 2.97, "resistivity_times_mean_free_path_along_best_axis_1e-16_ohm_m2": 20.9, "resistivity_times_mean_free_path_along_worst_axis_1e-16_ohm_m2": 25.4}, "structure": {"cell": {"a": 6.922, "b": 12.209, "c": 12.292}, "sites": [["Ba", "2a", 0, 0, 0], ["Sr", "4g", 0, 0.3449, 0], ["Sr", "4h", 0, 0.3188, 0.5], ["Sr", "4i", 0, 0, 0.3332], ["Mg", "4j", 0.5, 0, 0.2329], ["Mg", "8k", 0.25, 0.25, 0.25]], "relaxed_in": "r²SCAN", "starting_structure": "a calculated one from the Alexandria database"}, "ground_state": {"method": "r²SCAN", "program": "dft", "energy_above_hull_meV_per_atom": 90, "magnetic_order": "none"}, "notes_on_the_results": {"notes": ["The plasma frequency is 2.97 eV along a, 2.87 along c and 2.69 along b, with a root mean square of 2.84. On their own k-mesh, these sums have 1.03 states per eV and atom at the Fermi level.", "The resistivity times λ is 20.9 × 10⁻¹⁶ Ω m² along a, 23.8 along c and 25.4 along b, with a harmonic mean of 23.2."]}, "run_times": {"this_property": ["r²SCAN single point with band energies, 13 runs (13 atoms, 96 k-points): from 10 s (bands at 37 k-points) to 1.8 min (bands at 1,408 k-points) on 16 vCPUs (AMD EPYC), summing to 9.8 min.", "BoltzTraP2, band interpolation and Boltzmann transport, 5 runs (13 atoms, 11 bands): from 2 s (37 irreducible k-points) to 12 s (1,408 irreducible k-points) on 4 vCPUs (AMD EPYC), summing to 25 s.", "BoltzTraP2, band interpolation and Boltzmann transport (13 atoms, 11 bands, 4,508 irreducible k-points): 76 s on 32 vCPUs (AMD EPYC).", "Together these used 3.3 vCPU-hours."]}}